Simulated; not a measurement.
{"formula": "HfFe4B4", "space_group": "P4_2/nmc", "property": "orbital make-up of the electronic states", "method": {"name": "r²SCAN, with Löwdin's projections of the states", "program": "our DFT code", "known_error": "In our tests on 61 crystals, our DFT code and VASP agreed within 0.05 eV on a centre and 1 point on a share nine times in ten, but another choice of orbitals often changes a share by 10 to 60% of itself, and typically moves a centre by 0.1 eV, or by 0.3 for an early metal's d and 0.7 for a metal's p."}, "notes": ["Our DFT code projects the states on free atoms' orbitals, made orthogonal by Löwdin's method, and our own script averages over energy, so counts and shares are approximate.", "A shell's centre is the mean energy of the middle 80% of its filled states, over all its element's atoms, and its marks are the means around their 10% and 90% points. Its count includes its share of the bonds, so a formally empty shell has one too.", "Energies are from the Fermi level, and states are counted down to −12 eV, or −17 for Hf 5d and B 2p. A shell may have gaps between its marks, so its centre is a mean and needn't be a level. Weight in a distant band can pull a mark far out, and the centre too.", "Densities of states are of both spins, and are converged to about 5%, except beside narrow peaks and in dips. Those at the Fermi level are averaged over about 0.1 eV, so beside a steep edge they take in its tail.", "The rest of the states lies in shells that aren't named, such as most elements' outer s, or in no orbital, as between the atoms. Most metals' empty p shells aren't projected on, so their neighbours' counts and shares take in part of that weight.", "These states are calculated without spin–orbit coupling, which would split Hf 5d.", "The remaining notes are on the crystal's structure and ground state.", "r²SCAN puts the magnetic metals Cr, Fe and Co too low in energy beside many of their compounds, so one that has been made can seem unstable, most of all where that element is among its competing phases."], "caution": "The crystal's structure or ground state is in some doubt; see the notes after the results.", "values": {"filled_shells": {"Hf 5d": {"electrons_per_atom": 2.8, "centre_eV": -3.23, "lower_mark_eV": -8.3, "upper_mark_eV": -0.6}, "Fe 3d": {"electrons_per_atom": 6.9, "centre_eV": -2.16, "lower_mark_eV": -5.1, "upper_mark_eV": -0.4}, "B 2p": {"electrons_per_atom": 2.6, "centre_eV": -4.54, "lower_mark_eV": -8.1, "upper_mark_eV": -1.8}}, "states_at_the_fermi_level_per_eV_per_atom": 0.29, "mean_states_per_eV_per_atom_in_ranges_from_the_fermi_level": {"−1.5 to 0 eV": 1.02, "−0.3 to 0 eV": 0.81, "0 to 0.3 eV": 0.17, "0 to 1.5 eV": 0.42}, "shares_at_the_fermi_level_percent": {"Fe 3d": 81, "B 2p": 9, "Hf 5d": 5, "the rest": 4}, "states_at_the_fermi_level_per_eV_per_atom_of_its_element": {"Hf 5d": 0.14, "Fe 3d": 0.54, "B 2p": 0.059}}, "structure": {"origin_choice": 2, "cell": {"a": 4.948, "c": 6.785}, "sites": [["Hf", "2a", 0.75, 0.25, 0.75], ["Fe", "8g", 0.25, 0.5062, 0.6142], ["B", "8g", 0.25, 0.0738, 0.9075]], "relaxed_in": "r²SCAN", "starting_structure": "a guess, made by putting other elements into a known structure and scaling its cell"}, "ground_state": {"method": "r²SCAN", "program": "our DFT code", "energy_above_hull_meV_per_atom": 230, "magnetic_order": "antiferromagnetic"}, "notes_on_the_results": {"notes": ["Within 1.5 eV of the Fermi level the density of states, per eV and atom and averaged over about 0.1 eV, is highest (1.27) at −0.65 eV. It stays above half of that from −1.68 to −0.08 eV, which reaches beyond those 1.5 eV. Within 1.5 eV of the Fermi level it is lowest (0.15) at +0.15 eV.", "The remaining notes are on the crystal's structure and ground state.", "DFT often gives a metal weak moments that the real one lacks, so this one's may not be real."]}, "run_times": {"this_property": ["Our DFT code, r²SCAN single point with density of states (18 atoms, 294 k-points, 1,690-point k-mesh for the density of states, spin-polarised): 2.0 min on 16 vCPUs (AMD EPYC)."]}}